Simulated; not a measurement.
{"film": "amorphous In–Zn oxide (In:Zn = 1:1)", "defect": "one added H", "method": "Plane-wave PAW DFT in VASP 6.6.1, with the potentials In_d, Ga_d_GW, Zn, O and H, at 450 eV, in a periodic amorphous cell of about 72 metal atoms, made self-consistent at the one k-point (¼, ¼, ¼). Each run begins with a rough one in PBEsol, which in a charged cell gives a BRMIX warning, as it starts from neutral atoms. Every run is a single point at a structure that r²SCAN relaxed in our DFT code, in a cell that a learned potential had quenched. A defect's structure is a minimum from a search about one site. It needn't be the lowest there, nor its charge the stable one. The cell has one defect for about 100 O, and a uniform background cancels any charge. Its O are matched to the perfect film's by the least movement, which also names any vacant site, and a distance from the defect is from the nearest of that site and its H. The O K edge is the absorption of X-rays by one O's 1s electron, in the dipole approximation, as the mean of three polarisations. The cell is made self-consistent, without spin, with a whole 1s electron or half of one taken from that O and from the cell, in the meta-GGA r²SCAN or LAK. With that density held, the empty levels are found at four special k-points. A line's energy is its level, plus the cost in total energy of the whole hole in the same functional, plus one constant for each method, which puts crystalline ZnO's highest peak at 537.6 eV, the median of seven published spectra, which span 1.1 eV. Lines are Gaussians, 1 eV wide at half height, and there are no vibrations or excitations of a second electron. Everything is for 528 to 548 eV. The edge is where the cross-section first reaches 0.25 Mb, the mean energy is weighted by it, and a peak is a maximum that stands out by 3% of the highest. An initial-state shift is the depth of r²SCAN's 1s level with no hole, less the mean in the perfect cell. For that, the levels of the half of the atoms that lie furthest from the defect are aligned with the perfect cell's. The O is the hydroxyl's, or at a vacancy the one within 4 Å whose level the vacancy changes most, up or down. It's compared with the O at the same site of the perfect film. A film's spectrum would be the mean over all its O. The initial-state shifts aren't corrected for the charged defect's periodic images or background. In, Ga and Zn count as bonded to O within 2.65, 2.35 and 2.5 Å, and to H within 2.45, 2.2 and 2.25, and H to O within 1.3.", "film's_making": "The film is modelled by 7 cubic, periodic and stoichiometric cells of 162 atoms, with no surface and no hydrogen of their own. A learned potential cooled each from a melt, at 10 K/ps from 1,900 to 700 K, at no pressure. 5 more of this film's cells were dropped for beginning to crystallise. r²SCAN relaxed the cells to zero pressure, though a cube keeps a shear stress of about 1 GPa, and aged them: it put a vacancy (neutral, and +2) or a proton at each O, or a hydride beside each metal atom, relaxed, undid that and relaxed again, and kept any form that was over 0.04 eV lower with no O–O or metal–metal bond. A wider search can still find lower ones. A sputtered or ALD film isn't made so, and its structure may differ.", "known_errors": "At three sites in r²SCAN with a whole hole, a 3×3×3 mesh in place of the four k-points changed the cross-section by 1% on average, and moved the edge and peaks by at most 0.1 eV, though a faint peak can come or go. No larger cell was tried, and no second code has repeated a spectrum.", "lab_check": "Six measured peaks of crystalline β-Ga₂O₃, In₂O₃ and Mg(OH)₂ were compared with our nearest ones. On the scale that we had fixed beforehand, from the highest peaks of ZnO and MgO, r²SCAN's with a whole hole were 1.0 eV off on average, or 30% of the peaks' spacing, which misses our bar of 15%. That matched different peaks of MgO, so after seeing the spectra we set the scale here on ZnO alone. On it the miss is 0.5 eV (15%) with a whole hole in either functional, which is no fresh test. Half a hole does as well on the oxides, but gives no separate first peak in the hydroxide. The heights weren't checked, and we found no measured spectrum of a film like these or of a defect.", "series": "O K edges: added H atoms in amorphous In–Zn oxide (In:Zn = 1:1)", "cell": {"name": "cell 7, site 108", "atoms_with_no_defect": "In36 Zn36 O90", "side_Å": 12.81, "film's_density_g/cm³": 6.32}, "charge": "+1", "hydrogen_is": "a hydroxyl", "atoms_within_4_Å_of_the_defect_or_described_below,_by_their_numbers_in_this_cell,_xyz_in_Å": "H 162: 0.00 0.00 0.00; O 142: -0.92 0.26 -0.23; O 148: 1.80 -0.24 -0.21; Zn 59: 1.21 -1.81 -1.28; O 77: 0.72 1.79 1.75; Zn 67: -2.38 -1.07 0.25; Zn 54: 1.69 1.18 -1.62; In 17: -0.89 2.48 0.26; In 26: -1.17 0.08 -2.57; O 104: 0.91 -0.47 -2.73; O 132: 0.43 2.61 -1.34; In 35: 2.51 0.62 1.65; O 160: -1.71 -1.35 2.31; In 8: -0.69 0.48 3.07; O 84: -1.92 -1.76 -1.84; O 108: -1.94 1.98 2.07; O 140: 1.41 -0.41 3.28; O 130: -2.51 1.56 -2.14; O 143: 1.75 -2.82 1.58; O 151: 0.26 -3.51 -1.29; Zn 61: 3.72 -0.94 -0.93", "O": "atom 142", "is": "a hydroxyl's O", "neighbours_(and_how_many_O_each_metal_has)": "Zn at 2.03 Å (5 O), In at 2.27 Å (6 O), In at 2.36 Å (5 O); H at 0.984 Å", "from_the_defect_Å": 0.98, "in_the_perfect_film": "Zn at 1.92 Å (4 O), Zn at 2.01 Å (4 O), In at 2.22 Å (5 O), In at 2.27 Å (6 O)", "moved_from_there_Å": 0.56, "initial-state_shift_in_r²SCAN_eV": 0.54, "of_which_the_change_from_the_perfect_film_eV": 0.76, "absorption_in_the_perfect_film": {"cross-section_in_Mb_at_every_0.5_eV_from_528_eV": {"r²SCAN, whole hole": "0.00 0.00 0.00 0.00 0.01 0.04 0.11 0.24 0.37 0.50 0.65 0.76 0.83 0.83 0.75 0.76 0.88 0.98 1.00 0.92 0.78 0.63 0.56 0.51 0.47 0.50 0.53 0.50 0.44 0.38 0.34 0.34 0.34 0.32 0.30 0.30 0.30 0.30 0.31 0.32 0.32", "r²SCAN, half a hole": "0.00 0.00 0.00 0.01 0.04 0.10 0.19 0.30 0.39 0.50 0.63 0.71 0.80 0.82 0.78 0.79 0.90 1.11 1.23 1.19 1.05 0.89 0.73 0.62 0.60 0.64 0.66 0.64 0.56 0.49 0.46 0.44 0.40 0.37 0.36 0.35 0.35 0.36 0.36 0.36 0.35", "LAK, whole hole": "0.00 0.00 0.00 0.00 0.01 0.04 0.13 0.25 0.37 0.50 0.66 0.75 0.81 0.81 0.74 0.75 0.85 0.94 0.96 0.87 0.74 0.61 0.54 0.49 0.46 0.48 0.52 0.49 0.43 0.37 0.33 0.33 0.33 0.31 0.29 0.29 0.30 0.30 0.30 0.31 0.31"}, "peaks_in_eV_(and_Mb)": {"r²SCAN, whole hole": "534.2 (0.85), 536.8 (1.01), 541.0 (0.53)", "r²SCAN, half a hole": "534.3 (0.82), 537.1 (1.24), 541.0 (0.66)", "LAK, whole hole": "534.2 (0.83), 536.8 (0.96), 541.1 (0.52)"}, "edge_eV": {"r²SCAN, whole hole": 531.55, "r²SCAN, half a hole": 531.26, "LAK, whole hole": 531.49}, "mean_energy_eV": {"r²SCAN, whole hole": 538.32, "r²SCAN, half a hole": 538.52, "LAK, whole hole": 538.29}}, "absorption_with_the_defect": {"cross-section_in_Mb_at_every_0.5_eV_from_528_eV": {"r²SCAN, whole hole": "0.00 0.00 0.00 0.00 0.00 0.00 0.00 0.01 0.04 0.11 0.21 0.32 0.50 0.77 0.86 0.80 0.86 0.96 0.90 0.82 0.82 0.90 0.99 1.07 1.11 1.01 0.82 0.68 0.60 0.51 0.43 0.39 0.38 0.40 0.39 0.35 0.32 0.32 0.32 0.32 0.31", "r²SCAN, half a hole": "0.00 0.00 0.00 0.00 0.00 0.00 0.01 0.03 0.09 0.16 0.22 0.31 0.49 0.66 0.69 0.73 0.75 0.73 0.67 0.65 0.70 0.79 0.86 1.02 1.29 1.48 1.39 1.14 0.95 0.76 0.63 0.54 0.54 0.53 0.47 0.41 0.40 0.40 0.39 0.39 0.38", "LAK, whole hole": "0.00 0.00 0.00 0.00 0.00 0.00 0.00 0.01 0.04 0.10 0.20 0.30 0.47 0.77 0.88 0.81 0.86 0.97 0.92 0.80 0.78 0.83 0.94 1.02 1.05 0.97 0.83 0.69 0.61 0.52 0.44 0.39 0.37 0.40 0.41 0.36 0.32 0.31 0.31 0.31 0.30"}, "peaks_in_eV_(and_Mb)": {"r²SCAN, whole hole": "534.9 (0.87), 536.6 (0.96), 539.9 (1.11)", "r²SCAN, half a hole": "536.0 (0.75), 540.6 (1.49)", "LAK, whole hole": "534.9 (0.89), 536.6 (0.97), 539.9 (1.06), 544.8 (0.41)"}, "edge_eV": {"r²SCAN, whole hole": 533.19, "r²SCAN, half a hole": 533.2, "LAK, whole hole": 533.26}, "mean_energy_eV": {"r²SCAN, whole hole": 539.42, "r²SCAN, half a hole": 540.02, "LAK, whole hole": 539.44}}, "change_from_the_perfect_film_eV": {"edge": {"r²SCAN, whole hole": 1.64, "r²SCAN, half a hole": 1.94, "LAK, whole hole": 1.76}, "mean energy": {"r²SCAN, whole hole": 1.1, "r²SCAN, half a hole": 1.5, "LAK, whole hole": 1.15}}, "run_times": ["r²SCAN ground state, with core levels and field gradients, in VASP, 2 runs (162 to 163 atoms): 643 to 746 s each on 16 vCPUs (AMD EPYC).", "r²SCAN single point with a core hole, and its absorption at that density, in VASP, 2 runs (162 to 163 atoms): 1,378 to 2,034 s each on 16 vCPUs (AMD EPYC, Intel Xeon).", "r²SCAN single point with half a core hole, and its absorption at that density, in VASP, 2 runs (162 to 163 atoms): 1,161 to 2,426 s each on 16 vCPUs (AMD EPYC, Intel Xeon).", "LAK single point with a core hole, and its absorption at that density, in VASP, 2 runs (162 to 163 atoms): 1,246 to 3,598 s each on 16 vCPUs (AMD EPYC, Intel Xeon).", "LAK ground state, with core levels and field gradients, in VASP, 2 runs (162 to 163 atoms): 922 to 999 s each on 16 vCPUs (AMD EPYC)."]}